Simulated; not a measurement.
{"formula": "C16H10ClNO2", "space_group": "P-1", "property": "refractive index and optical absorption", "method": {"name": "r²SCAN+rVV10 by independent particles, moved to HSE06's gap, without excitons, local fields, phonons or spin–orbit coupling", "program": "dft", "known_error": "In our tests on three crystals of molecules or rare-gas atoms the refractive index was 6 to 9% too high, partly because their relaxed cells are denser than the measured ones."}, "notes": ["Local fields, which are strong in a molecule or a molecular ion, would lower the index most along its bonds, and can halve the birefringence, though they hardly changed a carbonate's.", "The onsets rest on HSE06's gap, which is too narrow in such crystals, and leave out excitons, which lower a real edge and so take back much of that error, or reverse it. In our two tests, that gap lay 0.3 and 0.4 eV above the measured edge of absorption.", "Coordinates of k are in the reciprocal axes of the conventional cell.", "The remaining notes are on the crystal's structure and ground state.", "In a crystal of molecules, the gap in r²SCAN+rVV10 was typically 35 to 45% narrower than by G₀W₀ in our tests."], "values": {"refractive_index_at_long_wavelengths": 1.88, "electronic_permittivity": 3.55, "refractive_index_at_589_nm": 1.97, "refractive_index_at_589_nm_by_polarisation": {"at 23° from a": 1.6, "at 51° from c": 2.1, "at 41° from c": 2.18}, "birefringence_at_long_wavelengths": 0.483, "birefringence_at_589_nm": 0.58, "abbe_number": 12, "onset_of_direct_absorption_at_1_per_μm_eV": 3.42, "onset_above_band_gap_eV": 0.07, "onset_of_direct_absorption_at_10_per_μm_eV": 3.56, "direct_absorption_at_589_nm_per_μm": 0, "efficiency_of_an_ideal_solar_cell_0.5_μm_thick_by_direct_absorption_percent": 1.6}, "structure": {"cell": {"a": 7.298, "b": 7.86, "c": 12.269, "alpha": 77.51, "beta": 86.72, "gamma": 63.73}, "sites": [["C", "2i", 0.0121, 0.2934, 0.3238], ["C", "2i", 0.0403, 0.6938, 0.5655], ["C", "2i", 0.0845, 0.1686, 0.5238], ["C", "2i", 0.1076, 0.5643, 0.7752], ["C", "2i", 0.1297, 0.7375, 0.0619], ["C", "2i", 0.1448, 0.8035, 0.1557], ["C", "2i", 0.1933, 0.1361, 0.3059], ["C", "2i", 0.2353, 0.4763, 0.9549], ["C", "2i", 0.2522, 0.5441, 0.0548], ["C", "2i", 0.2639, 0.0157, 0.5036], ["C", "2i", 0.2832, 0.6773, 0.2431], ["C", "2i", 0.314, 0.227, 0.8495], ["C", "2i", 0.319, -0.0007, 0.3945], ["C", "2i", 0.3298, 0.2842, 0.9493], ["C", "2i", 0.3911, 0.4182, 0.1436], ["C", "2i", 0.405, 0.485, 0.2369], ["H", "2i", 0.0214, 0.8336, -0.0062], ["H", "2i", 0.0406, 0.1824, 0.6085], ["H", "2i", 0.0469, 0.9526, 0.1614], ["H", "2i", 0.2363, 0.1259, 0.2208], ["H", "2i", 0.2963, 0.7279, 0.3162], ["H", "2i", 0.3617, 0.9103, 0.5736], ["H", "2i", 0.42, 0.17, 0.0185], ["H", "2i", 0.4615, 0.8832, 0.3778], ["H", "2i", 0.4904, 0.2689, 0.1399], ["H", "2i", 0.5129, 0.3872, 0.3053], ["O", "2i", 0.1951, 0.3802, 0.762], ["O", "2i", 0.3877, 0.0658, 0.8295], ["N", "2i", 0.1199, 0.6179, 0.8656], ["Cl", "2i", 0.2704, 0.5165, 0.5333]], "relaxed_in": "r²SCAN+rVV10", "starting_structure": "a measured one from the Crystallography Open Database"}, "ground_state": {"method": "r²SCAN+rVV10", "program": "dft", "energy_above_hull_meV_per_atom": 278, "magnetic_order": "none"}, "notes_on_the_results": {"notes": ["Every transition is moved up by 0.67 eV, which makes the least direct gap 3.37 eV, as in HSE06. The band gap in HSE06 is 3.35 eV, and without phonons nothing is absorbed between the two.", "The transition across r²SCAN+rVV10's least direct gap, at the zone-boundary point k = (0.5, 0, −0.5), is forbidden or nearly so: its Kane energy 2|p|²/m is under 0.01 eV. The first transition at that point whose mean Kane energy is 1 eV or more lies 0.38 eV higher.", "Some polarisation reaches 1 per μm at 3.39 eV, and at 3.71 eV all of them do, a spread of 0.32 eV. The first polarisation lies at 23° from b and the last at 5° from a, 72° apart.", "Up to 10 eV, the mean ε₂, smoothed by 0.1 eV, has peaks of 2.7 at 3.7 eV, 5.0 at 4.6 eV, 3.9 at 6.0 eV and 2.6 at 6.7 eV."]}, "run_times": {"this_property": ["HSE06 single point with band energies (60 atoms, 18 k-points, bands at 6 k-points): 48 s on 32 vCPUs (Intel Xeon).", "r²SCAN+rVV10 single point with independent-particle optics (60 atoms, 32 k-points, 8-point k-mesh for the optics, 245 bands, k·p interpolation between the k-points): 24 s on 16 vCPUs (AMD EPYC).", "r²SCAN+rVV10 single point with independent-particle optics (60 atoms, 32 k-points, 1 k-point for the optics, 85 empty bands): 51 s on 16 vCPUs (Intel Xeon).", "Together these used 46 vCPU-minutes."]}}